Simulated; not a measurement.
{"formula": "BiCuMgS3", "space_group": "P2_1/m", "property": "surface energy and band edges", "of": {"face": "(0 0 1)", "termination": "S, with S at 0.09 Å and Mg at 0.25 Å beneath it as cut"}, "method": {"name": "r²SCAN on a slab, with HSE06 for the band edges that are marked so", "program": "dft", "known_error": "In our tests on ten faces, ionisation energies were on average 0.4 eV off in HSE06 and 0.8 in r²SCAN, and up to 1.1 and 1.7 too low (MgO), and seven faces' affinities 0.3 and 0.4 eV off on average, and up to 0.9 and 1.2; the surface energy is untested."}, "notes": ["The cut breaks 6.7 Bi–S (2.82 Å) and 6.7 Mg–S (2.53 Å) bonds per nm², for the two new faces together.", "The slab is bare and stoichiometric. A learned potential (PET-OMat) chose its cut and starting positions, from which r²SCAN relaxed it, with its middle held. A reconstruction may have been missed.", "The remaining notes are on the crystal's structure and ground state.", "The ground state's two gaps alone don't show whether spin–orbit coupling has inverted the bands.", "r²SCAN puts Cu's and Ag's filled d levels too high, so such a compound's gap is typically 0.6 to 1.1 eV too narrow, and can close.", "With spin–orbit coupling a gap in r²SCAN is usually too narrow, unless the bands are inverted, so it needn't be nearer the real one than the gap without."], "caution": "Some of these results are doubtful; see the notes after them.", "values": {"surface_energy_J_per_m2": 0.34, "ionisation_energy_eV": 5.16, "electron_affinity_eV": 4.4, "ionisation_energy_hse06_eV": 5.71, "electron_affinity_hse06_eV": 4.4, "gap_at_face_eV": 0.76, "tensile_surface_stress_averaged_over_directions_N_per_m": 0.9, "outer_atoms_move_out_from_slab_middle_A": {"S": 0.13}}, "structure": {"cell": {"a": 7.793, "b": 3.857, "c": 8.235, "beta": 103.99}, "sites": [["Bi", "2e", 0.1905, 0.25, 0.2154], ["Cu", "2e", 0.0888, 0.25, 0.566], ["Mg", "2e", 0.6665, 0.25, 0.1682], ["S", "2e", 0.0993, 0.25, 0.8631], ["S", "2e", 0.5734, 0.25, 0.8517], ["S", "2e", 0.766, 0.25, 0.4816]], "relaxed_in": "r²SCAN", "starting_structure": "a calculated one from the Alexandria database", "slab": {"atoms": 72, "thickness_A": 24.0, "surface_cell": {"a": 7.71, "b": 7.79, "gamma": 90.0}}}, "ground_state": {"method": "r²SCAN", "program": "dft", "energy_above_hull_meV_per_atom": 78, "magnetic_order": "none"}, "notes_on_the_results": {"notes": ["Relaxing doubles the face's cell.", "It moves Bi atoms by up to 1.1 Å, so the values are of a face that has rearranged, and may no longer end as it was cut.", "The values leave out spin–orbit coupling, which takes the crystal's gap from 0.76 to 0.17 eV, and can move both band edges. If it inverts the bands, the real face may have states that cross the gap."]}, "run_times": {"this_property": ["The learned potential PET-OMat, first guess at the structure, which DFT may not use (12 atoms): 8 s on 4 vCPUs (Intel Xeon).", "The learned potential PET-OMat, screening and relaxations of candidate slabs, 3 runs (at most 128 atoms): from 56 s (1 face) to 7.0 min (13 faces) on 16 vCPUs (AMD EPYC), summing to 9.8 min.", "r²SCAN relaxation in a fixed cell, 6 runs (cell with vacuum): from 13 s (24 atoms, 18 k-points, 6 steps) to 67 s (72 atoms, 9 k-points, 9 steps) on 16 vCPUs, summing to 3.4 min.", "r²SCAN single point, 12 runs: from 7 s (24 atoms, 80 k-points) to 1.8 min (72 atoms, 48 k-points, cell with vacuum) on 16 vCPUs, summing to 6.1 min.", "r²SCAN single point, 4 runs: from 35 s (12 atoms, 144 k-points) to 47 s (24 atoms, 10 k-points, cell with vacuum) on 4 vCPUs (Intel Xeon), summing to 2.7 min.", "r²SCAN single point with band energies, 3 runs (cell with vacuum): from 25 s (36 atoms, 24 k-points, bands at 21 k-points) to 90 s (36 atoms, 32 k-points, bands at 26 k-points) on 16 vCPUs, summing to 3.0 min.", "r²SCAN single point with band energies, 2 runs (12 atoms, bands at 1 k-point): 11 s (80 k-points) and 22 s (72 k-points) on 4 vCPUs (Intel Xeon).", "HSE06 single point with band energies (12 atoms, 72 k-points, bands at 4 k-points): 20 s on 16 vCPUs (AMD EPYC).", "HSE06 single point, 3 runs (cell with vacuum): from 29 s (24 atoms, 10 k-points) to 99 s (48 atoms, 9 k-points) on 16 vCPUs (AMD EPYC), summing to 3.1 min.", "Together these used 7.1 vCPU-hours.", "These runs were for 4 cuts of its faces together."]}}